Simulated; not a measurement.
{"formula": "CsAsSe2", "space_group": "Pbca", "property": "doping limits", "method": {"name": "r²SCAN+rVV10 supercells of the charged native defects, at one k-point, corrected for their size, and set against HSE06's band edges", "program": "VASP 6.6.1, with our DFT code for the band edges and the permittivity, and pydefect 0.10.1 for the correction", "known_error": "Where two crystals' limits differed by 0.75 eV or more, the one with the lower value had reached the higher measured carrier density in 26 of 26 p-type pairs, mostly against three oxides, and 36 of 47 n-type ones, and in wide gaps the limits can be too hopeful by 0.7 eV or more."}, "notes": ["The limits are from vacancies of Cs, As and Se; interstitial Cs, As and Se; the antisites Se on Cs, Se on As, Cs on Se, Cs on As and As on Se. Net charges are in brackets, with any spin. With its electrons paired, each is taken at its usual charges, or, if it has none, at growing charges of both signs, up to one that is too great for it, and beyond 4 only as far as its ions' full charges lead. Unpaired electrons are tried where one of those states has a level for them. A listed state needn't be the defect's stable one anywhere in the gap, and at a high charge may include carriers that the host traps beside it. The supercell has 64 atoms, and its images lie 11.8 Å apart. There, at one mean-value k-point, away from Γ, VASP relaxed 54 defect structures with PBEsol, and then, with r²SCAN+rVV10, each defect's best at each charge that it held. A relaxation stops, often at its first step in the second functional, once it is predicted to gain under 4 meV more in the first or 8 meV in the second, and that gain is counted. One that runs out of steps may have up to 50 meV left. The size correction (after Kumagai and Oba) uses a static permittivity of 6.9 to 9.1 by axis.", "A limit is the Fermi level at which the first of these native defects costs nothing, and says nothing of whether a dopant dissolves or is shallow.", "The remaining notes are on the crystal's structure and ground state.", "A real form can lie above another if it is made at high pressure or temperature. DFT can also misrank two forms, as r²SCAN puts rutile above anatase, and hcp Co above bcc.", "The gap in r²SCAN+rVV10 is typically 20 to 30% too narrow, by our tests."], "structure": {"cell": {"a": 6.806, "b": 9.651, "c": 16.533}, "sites": [["Cs", "8c", 0.1352, 0.1953, 0.0767], ["As", "8c", 0.2379, 0.0294, 0.2847], ["Se", "8c", 0.0155, 0.6323, 0.7153], ["Se", "8c", 0.1353, 0.029, 0.4184]], "relaxed_in": "r²SCAN+rVV10", "starting_structure": "a measured one from the Crystallography Open Database"}, "values": {"host_band_gap_eV": 2.0, "p_type_limit_above_valence_band_eV": null, "n_type_limit_below_conduction_band_eV": 0.34, "growth_for_these_limits": "the best for each doping"}, "ground_state": {"method": "r²SCAN+rVV10", "program": "our DFT code", "energy_above_hull_meV_per_atom": 7, "magnetic_order": "none"}, "notes_on_the_results": {"notes": ["Aligned by the mean electrostatic potential, HSE06's valence-band top lies 0.20 eV below r²SCAN+rVV10's, and its conduction-band bottom 0.25 eV above r²SCAN+rVV10's, whose gap is 1.54 eV with the supercell's settings. The chemical potentials are bounded by the crystal's competing phases, calculated in our DFT code with r²SCAN+rVV10 at 0 K. Any lower form of its own formula is ignored.", "p-type limit: not settled, since the whole cell rearranged around interstitial As (5+), which might pin first. The structures that did settle put it at −0.62 eV or more, counted from the valence-band top into the gap. Only with the Fermi level at that value would Se on As (+) and interstitial As (3+) cost nothing. This is with chemical potentials, counted from the elements at 0 K, of −2.50 eV for Cs, −0.26 eV for As and −0.14 eV for Se, in equilibrium with solid Cs₃AsSe₄ from the Materials Project.", "In that growth, with the Fermi level at the valence-band top, the formation energies, in the order in which the donors would pin it, are 0.62 eV for Se on As (+), 1.86 eV for interstitial As (3+), 2.15 eV for Cs on Se (3+), 1.52 eV for interstitial As (2+, spin 1/2), 1.56 eV for the Se vacancy (2+), 0.79 eV for the Se vacancy (+, spin 1/2), 1.69 eV for Cs on Se (2+, spin 1/2), 0.93 eV for Se on Cs (+), 1.57 eV for interstitial Cs (+) and 1.83 eV for Cs on Se (+). Where a defect costs more at a greater charge, by these energies it never takes that charge with the Fermi level in the gap. Se on As (+) has 3 Se at 2.33 to 2.44 Å, where As had 3 Se at 2.32 to 2.46 Å.", "n-type limit: 0.34 eV, counted from the conduction-band bottom into the gap. With the Fermi level there, the Cs vacancy (−) costs nothing. This is in the growth that favours n-type doping most, with chemical potentials, counted from the elements at 0 K, of −2.33 eV for Cs, −0.09 eV for As and −0.30 eV for Se, in equilibrium with solid Cs₃AsSe₄ from the Materials Project and solid Cs₅As₅Se₉ from the Materials Project.", "In that growth, with the Fermi level at the conduction-band bottom, the formation energies, in the order in which the acceptors would pin it, are −0.34 eV for the Cs vacancy (−), −0.18 eV for As on Se (−), −0.23 eV for interstitial Se (2−), −0.17 eV for Se on Cs (3−), −0.07 eV for the As vacancy (3−), 0.11 eV for the As vacancy (2−, spin 1/2), 0.13 eV for Se on Cs (2−, spin 1/2), 0.40 eV for the Se vacancy (2−), 0.70 eV for Cs on As (2−), 0.49 eV for Se on Cs (−), 0.58 eV for interstitial Se (−, spin 1/2), 0.78 eV for the Se vacancy (−, spin 1/2), 1.26 eV for Cs on As (−, spin 1/2) and 1.73 eV for Cs on Se (−). For Cs on Se (3−) there is only a rough estimate from PBEsol, by which it would pin the Fermi level later. Around the Cs vacancy (−), its 8 nearest Se (at first 3.70 to 3.99 Å away) move by up to 0.2 Å outwards and 0.1 Å inwards, its 2 nearest As (at first 3.86 to 3.89 Å away) move about 0.05 Å inwards, and its 2 nearest Cs (at first 4.37 Å away) move about 0.25 Å inwards.", "Se on Cs (3+) and Se on Cs (2+) are left out, since each doesn't hold that charge here, and takes electrons from the valence band or from distant atoms. The Se vacancy (3−) is left out, since it doesn't hold that charge here, and gives electrons to the conduction band or to distant atoms. Whether a defect holds a charge was tested only in PBEsol or r²SCAN, so a state that is left out might be held with the Fermi level between r²SCAN's band edge and HSE06's. A hole or an electron in a wide orbital that is made of a band's own states is taken to move with that band's edge from r²SCAN to HSE06. The formation energies above include that change, which is 0.41 eV for the Se vacancy (2+).", "The remaining notes are on the crystal's structure and ground state.", "The crystal lies 7 meV per atom above another structure of this formula, a measured one (COD 2208447) in space group P2_1/c."]}, "run_times": {"this_property": ["Our DFT code, r²SCAN single point (32 atoms, 12 k-points): 24 s on 4 vCPUs (AMD EPYC).", "Our DFT code, r²SCAN single point (32 atoms, 40 k-points): 21 s on 16 vCPUs (AMD EPYC).", "Our DFT code, r²SCAN single point with band energies, 3 runs (32 atoms): from 23 s (12 k-points, bands at 18 k-points) to 31 s (12 k-points, bands at 39 k-points) on 16 vCPUs, summing to 80 s.", "Our DFT code, HSE06 single point with band energies (32 atoms, 6 k-points, bands at 2 k-points): 4.2 min on 32 vCPUs (Intel Xeon).", "Our DFT code, r²SCAN DFPT Γ-point phonons, permittivity and Born charges with their ground state (32 atoms, 18 k-points, further k-points of its own for the field's response): 8.1 min on 16 vCPUs (Intel Xeon).", "pydefect, finite-size charge corrections, 79 runs: 1 to 4 s each on 4 vCPUs, summing to 3.6 min.", "Its runs, timed or not, include those on the perfect crystal, and any on an element, but not those behind its hull of competing phases."]}}